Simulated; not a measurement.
{"formula": "YGeSb", "space_group": "Cmcm", "property": "Mössbauer parameters", "of": {"nucleus": "121Sb"}, "method": {"name": "r²SCAN", "program": "dft", "known_error": "In our tests its isomer shifts missed 16 measured ones by 0.5 mm/s on average, and its quadrupole couplings missed 83 measured ones of various elements, three of them Sb's, by 10% in the median."}, "notes": ["The parameters are for atoms at rest. Velocities are for the γ ray of 37.13 keV. The coupling is eQVzz, for the ground level's tabulated quadrupole moment Q of −543 mb (Stone, IAEA, INDC(NDS)-0833, 2021).", "The isomer shift is against InSb, from the density at the nucleus by a straight line that is fitted to the measured shifts of 16 sites. In our tests that line put InSb itself at +0.47 mm/s, and not at zero. How well it ranks similar crystals hasn't been tested.", "Spin–orbit coupling is left out, which can move the gradients at and beside Sb. In our tests it moved some heavy elements' by next to nothing, and Bi's in Bi₂Se₃ by over half."], "values": {"sites": {"Sb": {"isomer_shift_mm_per_s": -0.98, "quadrupole_coupling_mm_per_s": 14.01, "Vzz_1e21_V_per_m2": -31.9, "asymmetry": 0.18, "Vzz_axis": "along b"}}}, "structure": {"cell": {"a": 4.318, "b": 16.529, "c": 4.065}, "sites": [["Y", "4c", 0, 0.1, 0.25], ["Ge", "4c", 0, 0.4512, 0.25], ["Sb", "4c", 0, 0.7479, 0.25]], "relaxed_in": "r²SCAN", "starting_structure": "a calculated one from the Alexandria database"}, "ground_state": {"method": "r²SCAN", "program": "dft", "energy_above_hull_meV_per_atom": 142, "magnetic_order": "none"}, "notes_on_the_results": {"notes": ["By Löwdin's projections, Sb's valence shell holds 1.63 s and 3.40 p electrons, of which the p orbital along the axis of Vzz holds 1.37 electrons, and the two across it 1.02 each on average. These counts move charge from anions to cations, so they compare only between sites with like neighbours, and to about 0.03 electron. In our tests such counts followed large changes of a gradient, but not always those of about 10%. In a few test crystals an s electron was worth about −19 mm/s of shift, and a p electron +1."]}, "run_times": {"this_property": ["r²SCAN single point with electric field gradients (6 atoms, 2,880 k-points): 14 s on 16 vCPUs (AMD EPYC).", "r²SCAN single point with electric field gradients (6 atoms, 1,296 k-points): 25 s on 4 vCPUs (AMD EPYC).", "r²SCAN single point (6 atoms, 576 k-points): 16 s on 4 vCPUs (AMD EPYC).", "Together these used 6.5 vCPU-minutes."]}}